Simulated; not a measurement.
{"formula": "Ag3VSeS3", "space_group": "R3m", "property": "Pockels effect", "method": {"name": "r²SCAN perturbation theory for χ⁽²⁾, the Raman tensors and the Born charges, and r²SCAN+rVV10 finite displacements for the vibrations at Γ, in a clamped cell at 0 K and at low optical frequency", "program": "The DFT code, with our own scripts for combining those by Veithen, Gonze and Ghosez's formula", "known_error": "In our tests on three crystals whose gaps in r²SCAN are under 1.5 eV, CdSe's r was 0.9 times the measured one, GaAs's 1.4 times, and CuCl's had the wrong sign."}, "notes": ["r is in Voigt's notation, with x along a and z along c. Symmetry gives the entries that aren't listed, and all change sign in the inverted crystal.", "Each largest value is over all polarisations of the light and directions of the field. The field's sense, which isn't given, is the one that makes r positive, and its parts' signs follow that.", "A field E changes the refractive index n by −n³rE/2.", "The remaining notes are on the crystal's structure and ground state.", "r²SCAN+rVV10 puts Cu's and Ag's filled d levels too high, so such a compound's gap is typically 0.6 to 1.1 eV too narrow, and can close."], "values": {"largest_r_pm_per_V": 1.3, "largest_n3r_pm_per_V": 16.8, "largest_n3r_over_the_permittivity_along_the_field_pm_per_V": 2.83, "of_the_largest_r": {"light_polarised": "along c", "field": "along c", "electrons_part_pm_per_V": 1.31, "ions_part_pm_per_V": -0.01, "clamped_permittivity_along_the_field": 5.93, "vibrations_that_give_most": [{"frequency_cm-1": 375, "part_pm_per_V": -0.72, "kinetic_energy": "70% on S and 29% on V"}, {"frequency_cm-1": 131, "part_pm_per_V": 0.64, "kinetic_energy": "40% on Ag, 38% on Se and 18% on V"}, {"frequency_cm-1": 252, "part_pm_per_V": 0.19, "kinetic_energy": "33% on S, 33% on Se, 22% on V and 12% on Ag"}]}, "r_pm_per_V": {"r33": 1.3, "r13": 0.27, "r22": -0.25, "r51": 0.01}, "electrons_parts_pm_per_V": {"r33": 1.31, "r13": 0.24, "r22": -0.23, "r51": 0.25}, "ions_parts_pm_per_V": {"r33": -0.01, "r13": 0.03, "r22": -0.02, "r51": -0.24}, "refractive_indices_for_light_polarised": {"across c": 2.405, "along c": 2.348}}, "structure": {"cell": {"a": 8.577, "c": 9.94}, "sites": [["Ag", "9b", 0.1675, 0.8325, 0], ["V", "3a", 0, 0, 0.1646], ["Se", "3a", 0, 0, 0.4075], ["S", "9b", 0.1921, 0.8079, 0.7553]], "relaxed_in": "r²SCAN+rVV10", "starting_structure": "a calculated one from the Open Quantum Materials Database"}, "ground_state": {"method": "r²SCAN+rVV10", "program": "dft", "energy_above_hull_meV_per_atom": 81, "magnetic_order": "none"}, "notes_on_the_results": {"notes": ["The electrons' response keeps r²SCAN's own gap, which is about 0.9 eV on its k-mesh, though a mesh can miss the band edges. The cell is clamped, as above its acoustic resonances, so the part that a piezoelectric strain adds is left out.", "The product n³r is largest for about the same light and field as r.", "The ratio of n³r to the clamped permittivity along the field is largest for about the same light and field as r."]}, "run_times": {"this_property": ["r²SCAN DFPT Raman tensors and χ⁽²⁾ with their ground state (8 atoms, 4×4×4 k-mesh, 5×5×5 k-mesh for the density and further k-points of its own for the field's response): 96 s on 16 vCPUs (AMD EPYC).", "r²SCAN+rVV10 finite-difference Γ-point phonons with their ground state (8 atoms, 112 k-points): 1.7 min on 16 vCPUs (Intel Xeon).", "r²SCAN DFPT permittivity and Born charges with their ground state (8 atoms, 112 k-points, further k-points of its own for the field's response): 21 s on 16 vCPUs (AMD EPYC).", "Together these used 58 vCPU-minutes."]}}